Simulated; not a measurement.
{"formula": "K3NpZr2Te6", "space_group": "P-1", "property": "band gap", "method": {"name": "HSE06, without phonons or spin–orbit coupling", "program": "dft", "known_error": "In our tests HSE06 left no gap in two magnets that are measured to have one of about 1 eV or more."}, "notes": ["The calculation keeps the crystal's symmetry, so it could miss a gap that needs orbitals or charges to order, or atoms to pair.", "The remaining notes are on the crystal's structure and ground state.", "A partly filled 5f shell has several states in r²SCAN, and a calculation can end in one that is up to 0.1 eV per atom above the lowest, with another gap and another ranking of the magnetic orders. In our tests, r²SCAN's volumes for metals with moments on uranium, plutonium or americium ran from 6% too small to 15% too large. An order of the 5f electrons can distort a crystal far more here than it really does: in our tests it strained a cubic one by 3.5%.", "The ground state's moments on neptunium are the spins alone, without the orbital moments that spin–orbit coupling brings. The real moments on neptunium, and their order, may be quite different, and in many such metals they vanish.", "DFT can miss strong correlation in the 5f bands of neptunium, so the real states at the Fermi level may be quite different.", "r²SCAN+rVV10 can give a metal moments that are too large, or that the real one lacks, and can choose the wrong order."], "caution": "The crystal's structure or ground state is in some doubt; see the notes after the results.", "structure": {"cell": {"a": 7.431, "b": 7.433, "c": 8.577, "alpha": 82.31, "beta": 72.76, "gamma": 61.02}, "sites": [["K", "1a", 0, 0, 0], ["K", "2i", 0.3473, 0.3175, 0.0016], ["Np", "1f", 0.5, 0, 0.5], ["Zr", "2i", 0.1568, 0.653, 0.4988], ["Te", "2i", 0.082, 0.3461, 0.7185], ["Te", "2i", 0.2167, 0, 0.2964], ["Te", "2i", 0.4289, 0.6499, 0.7065]], "relaxed_in": "r²SCAN+rVV10", "starting_structure": "a calculated one from the Alexandria database"}, "values": {"band_gap_eV": 0.0}, "ground_state": {"method": "r²SCAN+rVV10", "program": "dft", "energy_above_hull_meV_per_atom": 24, "band_gap_eV": 0.0, "band_gap_with_spin_orbit_eV": 0.0, "magnetic_order": "ferromagnetic", "kind_of_order_is_decided_in_this_method": false}, "notes_on_the_results": {"notes": ["It isn't counted as a half-metal in HSE06: the minority spin has a gap of 1.61 eV, but the Fermi level lies at or beyond its upper edge.", "The remaining notes are on the crystal's structure and ground state.", "The crystal's relaxation began in space group C2/m with 12 atoms in the primitive cell, and didn't keep that symmetry.", "The magnetic order is undecided, since an order that lay near or below parallel spins in rougher runs has no final run on this structure."]}, "run_times": {"this_property": ["HSE06 single point with band energies, 2 runs (12 atoms, 48 k-points, bands at 11 k-points, spin-polarised): 21 to 22 min each on 32 vCPUs (Intel Xeon).", "PBEsol+U single point, 3 runs (12 atoms, 8 k-points, spin-polarised): 56 s to 4.2 min each on 4 vCPUs (Intel Xeon), summing to 8.3 min.", "PBEsol+U search for the lowest filling of the orbitals (12 atoms, 8 k-points, spin-polarised, light settings): 4.4 min on 4 vCPUs (Intel Xeon).", "Together these used 24 vCPU-hours."]}}